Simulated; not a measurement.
{"series": "Ni(CH2CHCH2)(Cp)* → Ni(CH2CHCH2)* + (Cp)* (Cp is cyclopentadienyl, C5H5) on NiSi₂(111)", "what_changes": "the layer that covers the face", "about": "These values are gathered from the members' own records, and the series may have further members that aren't given here. A pair of members is compared in the methods that have both. The methods disagree on it if two put it in opposite orders, each by more than any stated margin, and it's otherwise too close to tell if one is within that margin. Signs are counted likewise. A percentage is null where the mean size is within the margin. Agreement between methods doesn't show that they're right.", "quantities": [{"quantity": "the top above the free molecule, in eV", "methods_and_checks": ["Plane-wave PAW DFT. rev-vdW-DF2 made the structures and vibrations, from starts that learned potentials proposed, and r²SCAN+rVV10, optB88-vdW and RPBE are single points on those structures. optB88-vdW is close kin to rev-vdW-DF2, so their agreement shows little. RPBE has no dispersion, so it binds large fragments too weakly, to the slab and to each other. A star marks what is adsorbed. Energies are electronic, with no zero-point energy unless they say so. PET-MAD ran with D3 dispersion. A covered cell keeps its whole layer, and no barrier to getting through that is counted. Against 15 barriers of small molecules on Ru, Rh, Ir and NiAl, derived from measurements (three are those of functionals that match molecular beams, one of them RPBE), the mean absolute error was 0.41 eV (46% of the mean size) in rev-vdW-DF2, 0.50 (55%) in r²SCAN+rVV10, 0.35 (39%) in optB88-vdW and 0.16 (18%) in RPBE. On average rev-vdW-DF2 put the 7 from the gas 0.56 eV (77%) too low, the 5 splittings on the surface 0.29 eV (31%) too low and the 3 recombinations 0.28 eV (22%) too high. In rev-vdW-DF2, 29 differences between them of over 0.2 eV (0.87 on average) were 58% off, and 86% had the right sign. So rev-vdW-DF2 missed our pass mark (0.2 eV and 25%, with differences under 50% off and 85% right in sign). RPBE met it. Trends between faces are barely tested. No measured case had a halogen, a precursor or a large ligand, or was on Mo or a silicide. That check is of clean faces. Among spectators only two values were checked, water's binding among O on Ru and CO's barrier to burning among O on Rh (with 0.44 of a layer, against the measured 0.5), and the mean absolute error was 0.18 eV (20% of the mean size) in rev-vdW-DF2, 0.33 (37%) in r²SCAN+rVV10, 0.18 (21%) in optB88-vdW and 0.27 (30%) in RPBE. These are too few for a pass."], "members": [{"member": "none", "note": "The reactants are still whole on both sides of this saddle, so it only changes how they're bound.", "rev-vdW-DF2": -1.28, "r²SCAN+rVV10": -1.35, "optB88-vdW": -1.44, "RPBE": 0.01}, {"member": "N(CH3)2*, 3 in the cell, or 2.6 a nm²", "rev-vdW-DF2": -0.74, "r²SCAN+rVV10": -0.78, "optB88-vdW": -0.92, "RPBE": 1.3}, {"member": "CH3*, 6 in the cell, or 5.2 a nm²", "note": "The reactants are still whole on both sides of this saddle, so it only changes how they're bound.", "rev-vdW-DF2": 0.01, "r²SCAN+rVV10": -0.2, "optB88-vdW": -0.23, "RPBE": 1.88}, {"member": "H*, 6 in the cell, or 5.2 a nm²", "note": "The reactants are still whole on both sides of this saddle, so it only changes how they're bound.", "rev-vdW-DF2": -1.02, "r²SCAN+rVV10": -1.07, "optB88-vdW": -1.16, "RPBE": 0.31}, {"member": "I*, 6 in the cell, or 5.2 a nm²", "note": "The reactants are still whole on both sides of this saddle, so it only changes how they're bound. Its own record lists doubts.", "rev-vdW-DF2": -0.02, "r²SCAN+rVV10": -0.22, "optB88-vdW": -0.22, "RPBE": 2.07}, {"member": "Cl*, 9 in the cell, or 7.8 a nm²", "note": "Its own record lists doubts. ", "rev-vdW-DF2": 1.96, "r²SCAN+rVV10": 2.04, "optB88-vdW": 1.79, "RPBE": 4.3}, {"member": "Ni*, 18 in the cell, or 15.6 a nm²", "note": "Its own record lists doubts.", "rev-vdW-DF2": -2.31, "r²SCAN+rVV10": -2.57, "optB88-vdW": -2.24, "RPBE": -0.38}], "agreement": {"margin": 0.05, "all methods but RPBE": {"on_each_member's_sign": {"agree": 5, "disagree": 0, "too_close_to_tell": 2}, "on_each_pair's_order": {"agree": 20, "disagree": 0, "too_close_to_tell": 1}}, "all methods": {"on_each_member's_sign": {"agree": 2, "disagree": 4, "too_close_to_tell": 1}, "on_each_pair's_order": {"agree": 20, "disagree": 0, "too_close_to_tell": 1}}, "r²SCAN+rVV10 against rev-vdW-DF2": {"on_each_member's_sign": {"agree": 5, "disagree": 0, "too_close_to_tell": 2}, "on_each_pair's_order": {"agree": 20, "disagree": 0, "too_close_to_tell": 1}, "mean_difference": -0.107, "mean_absolute_difference_as_percent_of_the_mean_size": 12.4, "mean_absolute_difference_in_changes_between_members_as_percent_of_their_mean_size": 9.2}, "optB88-vdW against rev-vdW-DF2": {"on_each_member's_sign": {"agree": 5, "disagree": 0, "too_close_to_tell": 2}, "on_each_pair's_order": {"agree": 20, "disagree": 0, "too_close_to_tell": 1}, "mean_difference": -0.146, "mean_absolute_difference_as_percent_of_the_mean_size": 15.8, "mean_absolute_difference_in_changes_between_members_as_percent_of_their_mean_size": 6.5}, "RPBE against rev-vdW-DF2": {"on_each_member's_sign": {"agree": 2, "disagree": 2, "too_close_to_tell": 3}, "on_each_pair's_order": {"agree": 20, "disagree": 0, "too_close_to_tell": 1}, "mean_difference": 1.84, "mean_absolute_difference_as_percent_of_the_mean_size": 175.6, "mean_absolute_difference_in_changes_between_members_as_percent_of_their_mean_size": 29.5}}}]}